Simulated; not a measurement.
{"formula": "SrNi2(PO4)2·2H2O", "space_group": "C2/m", "property": "surface energy and band edges", "of": {"face": "(0 0 1)", "termination": "half a plane of Ni, with OH at 0.93 Å beneath it as cut"}, "method": {"name": "r²SCAN+U (U = 2.4 eV on Ni) on a slab, with HSE06 for the band edges that are marked so", "program": "dft", "known_error": "Magnets with a gap are untested, and on ten faces of other crystals ionisation energies were on average 0.8 eV too low in r²SCAN and 0.4 eV off in HSE06, and up to 1.7 and 1.1 too low. No slab in those tests had a U."}, "notes": ["The slab was started in the crystal's magnetic order, and no other was tried at the face.", "The band edges are the crystal's own, and leave out the face's states in the gap.", "The moments are sizes, for each element's outermost atoms, however deep those lie. Each is within a sphere whose radius is about 0.4 of its atom's shortest bond, so a change in that bond at the face changes the value by that alone.", "The cut leaves half of one plane on each side, and a face that ends in a whole plane can have very different values.", "The cut breaks 22.4 Ni–O (2.04 to 2.08 Å) bonds per nm², for the two new faces together.", "With a U, the d or f electrons at a face may have several states, and no other was sought.", "The slab is bare and stoichiometric. A learned potential (PET-OMat) chose its cut and starting positions, from which r²SCAN+U relaxed it, with its middle held. A reconstruction may have been missed.", "The remaining notes are on the crystal's structure and ground state.", "In our tests on oxides of divalent Mn or Ni, the gap in r²SCAN with a U was mostly too narrow, by up to 1.8 eV.", "r²SCAN+U can choose the wrong magnetic order, or give one to a crystal that really has none."], "caution": "Some of these results are doubtful; see the notes after them.", "structure": {"cell": {"a": 8.923, "b": 6.009, "c": 7.401, "beta": 114.22}, "sites": [["Sr", "2a", 0, 0, 0], ["Ni", "4f", 0.25, 0.25, 0.5], ["H", "4i", 0.0753, 0, 0.6351], ["H", "4i", 0.2544, 0, 0.7907], ["P", "4i", 0.4127, 0, 0.2227], ["O", "4i", 0.1852, 0, 0.6393], ["O", "4i", 0.2969, 0, 0.0036], ["O", "4i", 0.2978, 0, 0.3367], ["O", "8j", 0.0203, 0.2879, 0.2747]], "relaxed_in": "r²SCAN+U (U = 2.4 eV on Ni)", "starting_structure": "a measured one from the Crystallography Open Database", "slab": {"atoms": 114, "thickness_A": 20.3, "surface_cell": {"a": 6.01, "b": 8.92, "gamma": 90.0}}}, "values": {"surface_energy_J_per_m2": null, "ionisation_energy_eV": 6.96, "electron_affinity_eV": 2.71, "ionisation_energy_hse06_eV": 7.72, "electron_affinity_hse06_eV": 2.16, "gap_at_face_eV": 3.46, "empty_surface_states_below_conduction_bottom_eV": 0.79, "tensile_surface_stress_averaged_over_directions_N_per_m": -0.2, "outer_atoms_move_out_from_slab_middle_A": {"Ni": -1.51}, "moment_within_spheres_of_topmost_atoms_μB": {"Ni": 1.69}, "their_moment_within_spheres_in_the_crystal_μB": {"Ni": 1.72}}, "ground_state": {"method": "r²SCAN+U", "program": "dft", "energy_above_hull_meV_per_atom": 0, "magnetic_order": "antiferromagnetic"}, "notes_on_the_results": {"notes": ["Relaxed in a learned potential, the crystal would itself distort in this face's cell. That may have lowered the surface energy by up to 0.07 J/m², so it isn't given as a value. The slab's free planes may have distorted too, so its other values are less sure.", "Relaxing moves H atoms by up to 2.1 Å, so the values are of a face that has rearranged, and may no longer end as it was cut."]}, "run_times": {"this_property": ["The learned potential PET-OMat, first guess at the structure, which DFT may not use (38 atoms): 13 s on 4 vCPUs (AMD EPYC).", "The learned potential PET-OMat, screening and relaxations of candidate slabs, 5 runs: from 13 s (at most 96 atoms) to 18 min (at most 200 atoms, 8 faces) on 16 vCPUs, summing to 37 min.", "r²SCAN+U relaxation in a fixed cell, 6 runs (spin-polarised, cell with vacuum): from 80 s (76 atoms, 6 k-points, 6 steps) to 9.3 min (114 atoms, 6 k-points, 16 steps) on 16 vCPUs, summing to 31 min.", "r²SCAN+U single point, 11 runs (spin-polarised): from 9 s (38 atoms, 48 k-points) to 3.4 min (190 atoms, 8 k-points, cell with vacuum) on 16 vCPUs, summing to 14 min.", "r²SCAN+U single point with band energies, 5 runs (spin-polarised): from 11 s (38 atoms, 20 k-points, bands at 1 k-point) to 6.5 min (190 atoms, 8 k-points, bands at 14 k-points, cell with vacuum) on 16 vCPUs, summing to 16 min.", "HSE06 single point with band energies (38 atoms, 20 k-points, bands at 2 k-points, spin-polarised): 89 s on 16 vCPUs (Intel Xeon).", "HSE06 single point, 2 runs (spin-polarised, cell with vacuum): 5.2 min (76 atoms, 4 k-points) and 6.7 min (114 atoms, 2 k-points) on 16 vCPUs (Intel Xeon).", "Together these used 30 vCPU-hours.", "These runs were for 3 cuts of its faces together."]}}